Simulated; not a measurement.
{"formula": "NaPb2CeTe4", "space_group": "P2/m", "property": "relaxed structure and formation energy", "method": {"name": "r²SCAN+rVV10", "program": "dft"}, "notes": ["A learned potential took the relaxation's first steps, and DFT finished it. No distortion of lower symmetry was looked for, except any that an order of spins or orbitals brings, so the crystal may be unstable against one.", "The values with spin–orbit coupling rest on a further run, with no atom moved and the spins started along c. All the others leave it out. In our tests on four compounds of Pb, formation energies lay 0.12 eV per atom below measured enthalpies on average without the coupling, and 0.03 below with it.", "The hull is built from a list of measured and predicted phases of these elements, in the same method. Most of those were relaxed by a learned potential and then loosely by DFT, which in a few left the potential's cell as it was.", "Without spin–orbit coupling, which lowers free atoms of Tl, Pb, Bi and Po, the cohesive energy is too high.", "A label such as Pb1 counts that element's sites, in the structure's order.", "The formation energy is relative to bcc Na, fcc Pb, fcc Ce and trigonal Te.", "Our list of phases has no other structure of this formula, so none was compared.", "r²SCAN leaves the 4f electron of trivalent Ce at the Fermi level, which can make an insulator a metal. A partly filled 4f shell has several states in r²SCAN, and a calculation can end in one that is up to 0.1 eV per atom above the lowest.", "Its two gaps alone don't show whether spin–orbit coupling has inverted the bands.", "With spin–orbit coupling a gap in r²SCAN+rVV10 is usually too narrow, unless the bands are inverted, so it needn't be nearer the real one than the gap without.", "r²SCAN+rVV10 can choose the wrong magnetic order, or give one to a crystal that really has none.", "The moment on Ce is the spin alone, without the orbital moment, which opposes the spin and is usually larger."], "caution": "Some of these results are doubtful; see the notes after them.", "values": {"formation_energy_eV_per_atom": -0.996, "energy_above_hull_meV_per_atom": 33, "cohesive_energy_eV_per_atom": 3.71, "band_gap_eV": 0.92, "gap_is_direct": false, "least_direct_gap_eV": 0.94, "density_g_per_cm3": 6.68, "volume_Å3_per_atom": 33.81, "magnetic_order": "ferromagnetic", "kind_of_order_is_decided_in_this_method": false, "net_moment_μB_per_formula_unit": 1.0, "formation_energy_with_spin_orbit_eV_per_atom": -0.935, "band_gap_with_spin_orbit_eV": 0.65, "dimensions_of_bonding": 3, "is_polar": false, "nearest_neighbours_Å": {"Ce–Te": 3.17, "Na–Te": 3.19, "Pb–Te": 3.24}, "neighbours": {"Na": "6 Te (2 at 3.19 and 4 at 3.24 Å) [NaTe₆ octahedron]", "Pb1": "6 Te (2 at 3.26 and 4 at 3.27 Å) [PbTe₆ octahedron]", "Pb2": "6 Te (2 at 3.24 and 4 at 3.25 Å) [PbTe₆ octahedron]", "Ce": "6 Te (2 at 3.17 and 4 at 3.22 Å) [CeTe₆ octahedron]", "Te1": "1 Na at 3.19 Å, 2 Ce at 3.22 Å and 3 Pb (1 at 3.24 and 2 at 3.27 Å)", "Te2": "1 Ce at 3.17 Å, 2 Na at 3.24 Å and 3 Pb (2 at 3.25 and 1 at 3.26 Å)"}, "lowest_mixture_of_other_formulas": [{"formula": "PbTe", "space_group": "Fm-3m", "share_of_atoms": 0.5, "formation_energy_eV_per_atom": -0.489, "structure_is_from": "the Materials Project"}, {"formula": "NaCeTe2", "space_group": "Fd-3m", "share_of_atoms": 0.5, "formation_energy_eV_per_atom": -1.569, "structure_is_by_analogy": true}], "energy_above_that_mixture_meV_per_atom": 33}, "structure": {"cell": {"a": 7.834, "b": 4.576, "c": 7.972, "beta": 108.85}, "sites": [["Na", "1a", 0, 0, 0], ["Pb", "1f", 0, 0.5, 0.5], ["Pb", "1g", 0.5, 0, 0.5], ["Ce", "1e", 0.5, 0.5, 0], ["Te", "2m", 0.2527, 0, 0.7559], ["Te", "2n", 0.2529, 0.5, 0.2456]], "relaxed_in": "r²SCAN+rVV10", "before_relaxation": {"source": "a calculated one from the Alexandria database", "space_group": "P2/m", "cell": {"a": 7.915, "b": 4.602, "c": 8.034, "beta": 108.71}, "sites": [["Na", "1a", 0, 0, 0], ["Pb", "1f", 0, 0.5, 0.5], ["Pb", "1g", 0.5, 0, 0.5], ["Ce", "1e", 0.5, 0.5, 0], ["Te", "2m", 0.2555, 0, 0.7578], ["Te", "2n", 0.255, 0.5, 0.2451]]}}, "notes_on_the_results": {"notes": ["Another state ties with parallel spins, which are shown by convention.", "Through its 6 Te, Na shares edges with 2 Na, 6 Pb and 4 Ce, and corners with 6 Pb. Through its 6 Te, Pb1 shares edges with 4 Na, 6 Pb and 2 Ce, and corners with 6 Ce. Through its 6 Te, Pb2 shares edges with 2 Na, 6 Pb and 4 Ce, and corners with 6 Na. Through its 6 Te, Ce shares edges with 4 Na, 6 Pb and 2 Ce, and corners with 6 Pb.", "The magnetic order is undecided, since the lowest states are too close to rank with confidence.", "The magnetic order is in doubt, since the runs that ranked the orders may have filled the orbitals differently.", "The band gap is indirect, from the zone-boundary point k = (0, 0.5, 0.5) to a point near k = (0.49, 0.19, −0.49). Both edges of the gap belong to the majority spin. The least direct gap within one spin lies at a point near k = (0.49, 0.2, −0.49). Here k is in the reciprocal axes of the conventional cell.", "Beside the open 4f shell of trivalent Ce, the gap in r²SCAN+rVV10 usually opens at the 4f levels, and one of this size was typically a third of HSE06's in our tests."], "on_the_method": {"known_error": "On compounds with a large volume per atom in our tests, it missed measured formation enthalpies by 0.06 eV per atom and volumes by 1.7% on average. Its competing phases and elements may have used any of our builds. Put on one zero, their energies agreed within 0.13 meV per atom in nine of ten, but about one magnetic run in fifty ended in another state."}}, "run_times": {"relaxation_and_ground_state": ["The learned potential PET-MAD, first guess at the structure, which DFT may not use (8 atoms): 20 s on 4 vCPUs (Intel Xeon).", "r²SCAN+rVV10 single point, 4 runs (8 atoms, spin-polarised): from 1.7 min (80 k-points, light settings) to 7.3 min (32 k-points) on 4 vCPUs (Intel Xeon), summing to 13 min.", "r²SCAN+rVV10 single point, 12 runs (spin-polarised): from 59 s (16 atoms, 48 k-points, light settings) to 6.5 min (16 atoms, 72 k-points) on 16 vCPUs (Intel Xeon), summing to 37 min.", "r²SCAN+rVV10 relaxation, 4 runs (spin-polarised): from 3.9 min (16 atoms, 72 k-points, 3 steps) to 25 min (16 atoms, 40 k-points, 4 steps) on 16 vCPUs (Intel Xeon), summing to 40 min.", "r²SCAN+rVV10 single point (8 atoms, 80 k-points, light settings): 15 s on 4 vCPUs (Intel Xeon).", "r²SCAN+rVV10 single point with band energies, 5 runs (8 atoms, spin-polarised): from 55 s (128 k-points, bands at 30 k-points) to 2.8 min (48 k-points, bands at 18 k-points) on 16 vCPUs, summing to 8.2 min.", "r²SCAN+rVV10+SOC single point with band energies, 2 runs (8 atoms, 48 k-points): 6.7 min (with a search for the band edges over many further k-points) and 11 min (bands at 18 k-points) on 16 vCPUs.", "Together these used 28 vCPU-hours."]}}